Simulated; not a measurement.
{"material": "Ag(111) on SrMoO₄(112) (scheelite structure)", "family": "metal films on oxides and halides", "design": {"metal": "Ag(111)", "substrate": "SrMoO4(112)"}, "interface": "Ag(111) on SrMoO₄(112) (scheelite structure)", "metal_structure": "fcc", "model": "A clean film on a clean face, at 0 K. It is strained to a common cell with at least six of its atoms to a layer, and never to a smaller one or a multiple of that, even where the two lattices match, so it usually meets the face at many different sites. The work of adhesion is the work to part them, or twice the metal's surface energy if that is less. The contact angle follows from it by the Young–Dupré equation.", "method": "r²SCAN+rVV10 with PAW at 450 eV, in the DFT code. The learned potential PET-MAD searched for the face's reconstruction and the film's placing, and DFT relaxed the lowest that it found, with the ceramic's lower half held and the film's outer layers rigid. There is no dipole correction. Each material's crystal and surface energy, and an insulator's band edges, were calculated once beforehand, and aren't among this design's timed runs.", "check_against_measurements": {"summary": "The work of adhesion was compared with published wetting, mostly read at second hand (Harding 1970, Ogino 1973, Li 1992, Gladkikh 2015, and others). Nearly all is of liquid drops, whose works were divided by 0.78, the median ratio of the liquids' measured tensions to the calculated surface energies. On 46 pairs, changes were 0.73 J/m² off, against 0.84 for predicting none, but changes of substrate alone were no better than predicting none, and Fe, Co and Ni on silica came out about 1 J/m² too low. So the least change is supported only for a change of metal. A single contact angle, fitted to all pairs, does better, at 0.60. Pairs that reacted in the laboratory were left out, though some are allowed here, such as Ti on MgO. The angle was not scored, and the height and the barrier are unchecked. Three pairs that were found later, on Y₂O₃ and BaTiO₃, were missed by 0.4 to 0.6 J/m², and leave those figures nearly as they are. Only 16 of the listed crystals were compared, so the rest are unchecked, as are films of Sb, Bi and compounds.", "properties": {"work of adhesion": {"bar": "missed, with an error in a change of 0.73 J/m² where at most 0.45 was allowed, and 73% of signs right where 80% were needed", "least_change_taken_as_resolved": "0.8 J/m²"}}, "failed": {"a work of adhesion's change between two substrates": "an error in a change of 0.68 J/m², against a bar of 0.45 and 0.60 for predicting no change"}}, "warnings": ["There is no Hubbard U, and no spin unless the metal is a magnet, so electrons that pass to the oxide's cations are poorly described."], "work_of_adhesion_J_per_m2": 0.58, "work_to_part_J_per_m2": 0.58, "work_to_part_before_sides_relax_J_per_m2": 0.65, "work_to_part_by_PET_MAD_J_per_m2": 0.33, "given_back_as_sides_relax_J_per_m2": {"film": 0.02, "ceramic": 0.05}, "contact_angle_degrees": 122, "metal_surface_energy_J_per_m2": 1.24, "ceramic_surface_energy_mean_of_both_faces_J_per_m2": 0.75, "first_layer_above_highest_ceramic_atom_angstrom": 1.82, "first_layer_to_nearest_ceramic_atom": {"Ag–O": {"least_angstrom": 2.32, "mean_angstrom": 2.99, "film_atoms": 15, "film_atoms_near_the_least": 5, "near_means_within_angstrom": 0.35}, "Ag–Sr": {"least_angstrom": 3.52, "mean_angstrom": 4.09, "film_atoms": 15, "film_atoms_near_the_least": 5, "near_means_within_angstrom": 0.35}, "Ag–Mo": {"least_angstrom": 3.59, "mean_angstrom": 4.17, "film_atoms": 15, "film_atoms_near_the_least": 4, "near_means_within_angstrom": 0.35}}, "in_the_top_angstrom_of_a_cell_of_the_bare_face": "2 O", "area_angstrom2": 107.5, "film_principal_strains": [0.0171, -0.0199], "angle_as_laid_between_film_shortest_in_plane_bond_and_face_shortest_repeat_degrees": 0.0, "k_mesh": [3, 3, 1], "electron_barrier_with_HSE06_edges_eV": 1.21, "ceramic_HSE06_gap_on_its_mesh_eV": 5.23, "barrier_range_over_the_middle_atoms_eV": 0.54, "barrier_definition": "The bulk's HSE06 conduction edge, lined up on the electrostatic potential at the slab's middle atoms, less the slab's r²SCAN+rVV10 Fermi level. The range is the span of those atoms' line-ups. That span is between single sites of a thin, relaxed slab, and isn't the mean's error. In 173 test designs the innermost atoms alone moved the mean by at most about 0.25 eV.", "bulk_HSE06_and_r2SCAN_edges_seconds_on_16_CPUs": 236, "crystals": ["SrMoO₄ is indexed in I41/a, with a = 5.385 Å, c = 11.894 Å, as DFT relaxed it. It started from the Crystallography Open Database's entry 4001303, which PET-MAD relaxed first."], "structure_relaxed_by_PET_MAD": {"cell_angstrom": [[-7.615, 7.061, 0.0], [-7.615, -7.061, 0.0], [0.0, 0.0, 29.736]], "elements": ["O", "O", "O", "O", "O", "O", "O", "O", "Sr", "Sr", "Mo", "Mo", "Sr", "Sr", "Mo", "Mo", "O", "O", "O", "O", "O", "O", "O", "O", "O", "O", "O", "O", "O", "O", "O", "O", "Mo", "Mo", "Sr", "Sr", "Sr", "Sr", "Mo", "Mo", "O", "O", "O", "O", "O", "O", "O", "O", "O", "O", "O", "O", "O", "O", "O", "O", "Sr", "Sr", "Mo", "Mo", "Sr", "Sr", "Mo", "Mo", "O", "O", "O", "O", "O", "O", "O", "O", "Ag", "Ag", "Ag", "Ag", "Ag", "Ag", "Ag", "Ag", "Ag", "Ag", "Ag", "Ag", "Ag", "Ag", "Ag", "Ag", "Ag", "Ag", "Ag", "Ag", "Ag", "Ag", "Ag", "Ag", "Ag", "Ag", "Ag", "Ag", "Ag", "Ag", "Ag", "Ag", "Ag", "Ag", "Ag", "Ag", "Ag", "Ag", "Ag", "Ag", "Ag", "Ag", "Ag", "Ag", "Ag", "Ag", "Ag", "Ag", "Ag", "Ag", "Ag", "Ag", "Ag", "Ag", "Ag", "Ag", "Ag", "Ag", "Ag", "Ag"], "positions_angstrom": [[-9.287, -0.771, 5.5], [-1.672, -0.771, 5.5], [-8.986, -4.62, 6.338], [-8.986, 2.441, 6.338], [-7.15, 4.608, 6.568], [-7.15, -2.454, 6.568], [-6.095, 1.98, 6.823], [-6.095, -5.081, 6.823], [-3.707, 2.868, 7.239], [-11.322, 2.868, 7.239], [-9.571, -0.568, 7.163], [-1.956, -0.568, 7.163], [-13.449, -0.481, 7.258], [-5.834, -0.481, 7.258], [-7.544, -4.057, 7.159], [-7.544, 3.004, 7.159], [-3.451, 0.44, 7.301], [-11.066, 0.44, 7.301], [-10.024, -2.161, 7.852], [-2.409, -2.161, 7.852], [-0.489, 0.089, 7.988], [-8.104, 0.089, 7.988], [-5.3, 4.401, 8.649], [-5.3, -2.66, 8.649], [-7.912, -4.037, 8.914], [-7.912, 3.024, 8.914], [-5.249, 0.282, 9.538], [-12.864, 0.282, 9.538], [-3.442, 2.499, 9.692], [-11.057, 2.499, 9.692], [-9.989, -0.118, 10.152], [-2.374, -0.118, 10.152], [-5.711, 4.433, 10.372], [-5.711, -2.628, 10.372], [-7.615, -6.159, 10.372], [-7.615, 0.902, 10.372], [-9.519, -2.629, 10.372], [-9.519, 4.433, 10.372], [-3.808, 0.902, 10.372], [-11.423, 0.902, 10.372], [-7.134, 5.459, 10.65], [-7.128, -1.596, 10.65], [-6.07, 2.845, 11.097], [-6.074, -4.214, 11.098], [-11.89, -2.016, 11.23], [-4.276, -2.021, 11.234], [-9.182, -4.729, 11.878], [-9.144, 2.343, 11.901], [-4.2, 0.929, 12.113], [-11.802, 0.933, 12.114], [-9.027, -1.813, 12.768], [-9.018, 5.25, 12.807], [-7.136, 0.422, 13.003], [-14.719, 0.431, 12.911], [-6.089, 4.892, 13.476], [-6.106, -2.164, 13.507], [-11.33, -1.222, 13.535], [-3.718, -1.214, 13.526], [-9.561, -4.724, 13.614], [-9.566, 2.346, 13.628], [-5.768, 2.449, 13.564], [-5.759, -4.613, 13.553], [-7.592, -1.182, 13.613], [-7.553, 5.91, 13.578], [-11.018, -3.714, 13.925], [-11.025, 3.357, 13.899], [-2.287, 0.715, 14.198], [-9.925, 0.725, 14.21], [-8.129, -4.126, 14.463], [-8.16, 2.945, 14.526], [-7.981, -1.068, 15.324], [-7.819, 6.123, 15.295], [-6.419, 1.616, 17.129], [-3.938, 0.208, 17.078], [-9.077, 5.836, 17.202], [-6.422, 4.42, 17.12], [-9.038, 0.221, 17.118], [-6.381, -1.221, 17.158], [-3.928, -2.638, 17.09], [-8.977, 3.023, 17.092], [-11.55, -1.214, 17.139], [-9.02, -2.646, 17.129], [-6.442, -4.055, 17.126], [-11.556, 1.612, 17.053], [-3.928, 3.029, 17.05], [-9.005, -5.45, 17.125], [-14.023, 0.211, 17.101], [-7.352, 3.025, 19.493], [-4.798, 1.612, 19.512], [-2.275, 0.199, 19.508], [-7.34, 5.846, 19.494], [-9.887, 1.607, 19.465], [-7.352, 0.199, 19.489], [-4.808, -1.214, 19.509], [-9.885, 4.425, 19.498], [-12.426, 0.2, 19.51], [-9.878, -1.213, 19.5], [-7.346, -2.629, 19.494], [-12.416, 3.02, 19.511], [-12.422, -2.631, 19.512], [-9.889, -4.035, 19.485], [-7.352, -5.461, 19.491], [-8.232, 4.432, 21.883], [-5.694, 3.019, 21.883], [-3.156, 1.607, 21.883], [-0.617, 0.195, 21.883], [-10.771, 3.019, 21.883], [-8.232, 1.607, 21.883], [-5.694, 0.195, 21.883], [-3.156, -1.218, 21.883], [-13.309, 1.607, 21.883], [-10.771, 0.195, 21.883], [-8.232, -1.218, 21.883], [-5.694, -2.63, 21.883], [-13.309, -1.218, 21.883], [-10.771, -2.63, 21.883], [-8.232, -4.042, 21.883], [-6.54, 1.607, 24.236], [-4.002, 0.195, 24.236], [-9.078, 5.844, 24.236], [-6.54, 4.432, 24.236], [-9.078, 0.195, 24.236], [-6.54, -1.218, 24.236], [-4.002, -2.63, 24.236], [-9.078, 3.019, 24.236], [-11.617, -1.218, 24.236], [-9.078, -2.63, 24.236], [-6.54, -4.042, 24.236], [-11.617, 1.607, 24.236], [-4.002, 3.019, 24.236], [-9.078, -5.454, 24.236], [-14.155, 0.195, 24.236]]}, "structure_relaxed_by_DFT": {"cell_angstrom": [[-7.615, 7.061, 0.0], [-7.615, -7.061, 0.0], [0.0, 0.0, 29.736]], "elements": ["O", "O", "O", "O", "O", "O", "O", "O", "Sr", "Sr", "Mo", "Mo", "Sr", "Sr", "Mo", "Mo", "O", "O", "O", "O", "O", "O", "O", "O", "O", "O", "O", "O", "O", "O", "O", "O", "Mo", "Mo", "Sr", "Sr", "Sr", "Sr", "Mo", "Mo", "O", "O", "O", "O", "O", "O", "O", "O", "O", "O", "O", "O", "O", "O", "O", "O", "Sr", "Sr", "Mo", "Mo", "Sr", "Sr", "Mo", "Mo", "O", "O", "O", "O", "O", "O", "O", "O", "Ag", "Ag", "Ag", "Ag", "Ag", "Ag", "Ag", "Ag", "Ag", "Ag", "Ag", "Ag", "Ag", "Ag", "Ag", "Ag", "Ag", "Ag", "Ag", "Ag", "Ag", "Ag", "Ag", "Ag", "Ag", "Ag", "Ag", "Ag", "Ag", "Ag", "Ag", "Ag", "Ag", "Ag", "Ag", "Ag", "Ag", "Ag", "Ag", "Ag", "Ag", "Ag", "Ag", "Ag", "Ag", "Ag", "Ag", "Ag", "Ag", "Ag", "Ag", "Ag", "Ag", "Ag", "Ag", "Ag", "Ag", "Ag", "Ag", "Ag"], "positions_angstrom": [[-9.287, -0.771, 5.5], [-1.672, -0.771, 5.5], [-8.986, -4.62, 6.338], [-8.986, 2.441, 6.338], [-7.15, 4.608, 6.568], [-7.15, -2.454, 6.568], [-6.095, 1.98, 6.823], [-6.095, -5.081, 6.823], [-3.707, 2.868, 7.239], [-11.322, 2.868, 7.239], [-9.571, -0.568, 7.163], [-1.956, -0.568, 7.163], [-13.449, -0.481, 7.258], [-5.834, -0.481, 7.258], [-7.544, -4.057, 7.159], [-7.544, 3.004, 7.159], [-3.451, 0.44, 7.301], [-11.066, 0.44, 7.301], [-10.024, -2.161, 7.852], [-2.409, -2.161, 7.852], [-0.489, 0.089, 7.988], [-8.104, 0.089, 7.988], [-5.3, 4.401, 8.649], [-5.3, -2.66, 8.649], [-7.912, -4.037, 8.914], [-7.912, 3.024, 8.914], [-5.249, 0.282, 9.538], [-12.864, 0.282, 9.538], [-3.442, 2.499, 9.692], [-11.057, 2.499, 9.692], [-9.989, -0.118, 10.152], [-2.374, -0.118, 10.152], [-5.711, 4.433, 10.372], [-5.711, -2.628, 10.372], [-7.615, -6.159, 10.372], [-7.615, 0.902, 10.372], [-9.519, -2.629, 10.372], [-9.519, 4.433, 10.372], [-3.808, 0.902, 10.372], [-11.423, 0.902, 10.372], [-7.142, 5.457, 10.613], [-7.136, -1.598, 10.614], [-6.058, 2.839, 11.073], [-6.063, -4.219, 11.077], [-11.895, -1.996, 11.212], [-4.283, -2.0, 11.219], [-9.184, -4.737, 11.818], [-9.156, 2.334, 11.835], [-4.196, 0.937, 12.103], [-11.801, 0.942, 12.103], [-9.061, -1.8, 12.712], [-9.052, 5.266, 12.753], [-7.134, 0.424, 12.931], [-14.713, 0.428, 12.861], [-6.11, 4.867, 13.377], [-6.127, -2.183, 13.419], [-11.342, -1.235, 13.571], [-3.733, -1.224, 13.576], [-9.572, -4.726, 13.56], [-9.579, 2.343, 13.569], [-5.788, 2.438, 13.601], [-5.779, -4.623, 13.597], [-7.602, -1.183, 13.541], [-7.563, 5.9, 13.516], [-11.031, -3.722, 13.869], [-11.036, 3.353, 13.846], [-2.272, 0.715, 14.156], [-9.916, 0.725, 14.164], [-8.158, -4.108, 14.414], [-8.185, 2.958, 14.466], [-7.958, -1.058, 15.243], [-7.794, 6.1, 15.228], [-6.418, 1.611, 17.073], [-3.94, 0.21, 17.015], [-9.091, 5.837, 17.138], [-6.414, 4.421, 17.077], [-9.043, 0.226, 17.065], [-6.372, -1.22, 17.085], [-3.93, -2.644, 17.034], [-8.974, 3.026, 17.042], [-11.549, -1.216, 17.084], [-9.025, -2.647, 17.083], [-6.442, -4.045, 17.082], [-11.56, 1.607, 17.003], [-3.931, 3.029, 16.994], [-9.002, -5.452, 17.091], [-14.021, 0.223, 17.048], [-7.349, 3.022, 19.41], [-4.796, 1.608, 19.424], [-2.278, 0.198, 19.425], [-7.34, 5.845, 19.402], [-9.893, 1.607, 19.385], [-7.351, 0.198, 19.402], [-4.809, -1.216, 19.428], [-9.886, 4.422, 19.416], [-12.426, 0.197, 19.43], [-9.877, -1.214, 19.419], [-7.344, -2.627, 19.41], [-12.414, 3.019, 19.429], [-12.422, -2.632, 19.432], [-9.898, -4.036, 19.403], [-7.35, -5.463, 19.414], [-8.232, 4.43, 21.765], [-5.693, 3.018, 21.765], [-3.155, 1.606, 21.765], [-0.616, 0.194, 21.765], [-10.77, 3.018, 21.765], [-8.232, 1.606, 21.765], [-5.693, 0.194, 21.765], [-3.155, -1.219, 21.765], [-13.308, 1.606, 21.765], [-10.77, 0.194, 21.765], [-8.232, -1.219, 21.765], [-5.693, -2.631, 21.765], [-13.308, -1.219, 21.765], [-10.77, -2.631, 21.765], [-8.232, -4.043, 21.765], [-6.539, 1.606, 24.118], [-4.001, 0.194, 24.118], [-9.078, 5.843, 24.118], [-6.539, 4.43, 24.118], [-9.078, 0.194, 24.118], [-6.539, -1.219, 24.118], [-4.001, -2.631, 24.118], [-9.078, 3.018, 24.118], [-11.616, -1.219, 24.118], [-9.078, -2.631, 24.118], [-6.539, -4.043, 24.118], [-11.616, 1.606, 24.118], [-4.001, 3.018, 24.118], [-9.078, -5.455, 24.118], [-14.154, 0.194, 24.118]]}, "run_times": ["search of a film's placings with PET-MAD (132 atoms): 126 s on 16 vCPUs (AMD EPYC).", "r²SCAN+rVV10 relaxation of a slab, 5 runs (60 to 132 atoms): 71 to 568 s each on 16 vCPUs (AMD EPYC, Intel Xeon).", "r²SCAN+rVV10 levels of a slab (132 atoms): 290 s on 16 vCPUs (AMD EPYC)."]}